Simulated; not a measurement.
{"formula": "Au2Cl3", "space_group": "Fdd2", "property": "refractive index and optical absorption", "method": {"name": "r²SCAN+rVV10 by independent particles, moved to HSE06's gap, without excitons, local fields, phonons or spin–orbit coupling", "program": "dft", "known_error": "In our test on PbTe, whose gap spin–orbit coupling nearly closes, this method falsely made it a solar cell of 28% efficiency."}, "notes": ["Spin–orbit coupling, which is left out, may change the gap and this spectrum.", "The onsets share the error of HSE06's gap. We have no test on such magnets, and in our tests on 44 magnetic insulators of 3d metals HSE06 missed the measured gap by 0.7 eV on average.", "The remaining notes are on the crystal's structure and ground state.", "The ground state's two gaps alone don't show whether spin–orbit coupling has inverted the bands.", "With spin–orbit coupling a gap in r²SCAN+rVV10 is usually too narrow, unless the bands are inverted, so it needn't be nearer the real one than the gap without.", "r²SCAN+rVV10 can choose the wrong magnetic order, or give one to a crystal that really has none."], "caution": "Some of these results are doubtful; see the notes after them.", "values": {"refractive_index_at_long_wavelengths": 2.64, "electronic_permittivity": 7.01, "refractive_index_at_589_nm": 2.63, "refractive_index_at_589_nm_by_polarisation": {"along a": 3.07, "along b": 2.03, "along c": 2.8}, "birefringence_at_long_wavelengths": 0.499, "birefringence_at_589_nm": 0.519, "abbe_number": null, "onset_of_direct_absorption_at_1_per_μm_eV": 1.17, "onset_above_band_gap_eV": 0.1, "onset_of_direct_absorption_at_10_per_μm_eV": 1.22, "direct_absorption_at_589_nm_per_μm": 23, "efficiency_of_an_ideal_solar_cell_0.5_μm_thick_by_direct_absorption_percent": 23.7}, "structure": {"cell": {"a": 6.336, "b": 11.057, "c": 13.685}, "sites": [["Au", "16b", 0.0713, 0.1883, 0], ["Cl", "8a", 0, 0, 0.6067], ["Cl", "16b", -0.0026, 0.1601, 0.165]], "relaxed_in": "r²SCAN+rVV10", "starting_structure": "a calculated one from the Alexandria database"}, "ground_state": {"method": "r²SCAN+rVV10", "program": "dft", "energy_above_hull_meV_per_atom": 85, "magnetic_order": "antiferromagnetic", "kind_of_order_is_decided_in_this_method": false}, "notes_on_the_results": {"notes": ["Spin–orbit coupling takes much of r²SCAN+rVV10's gap, so this spectrum, which lacks it, may be far from the real one.", "Every transition is moved up by 0.78 eV, which makes the least direct gap 1.17 eV, as in HSE06. The band gap in HSE06 is 1.06 eV, and without phonons nothing is absorbed between the two.", "The transition across r²SCAN+rVV10's least direct gap is weak: its Kane energy 2|p|²/m is 0.03 eV, as a mean over polarisations (0.05 along a, 0.02 along b and 0.00 along c). No transition at that point up to 3.0 eV higher has a mean Kane energy of 1 eV. But absorption is strong just above that gap, so the transition across the least direct gap doesn't describe the edge.", "The polarisations' onsets lie close together: their spread, from where one reaches 1 per μm to where all do, is 0.02 eV.", "Up to 8 eV, the mean ε₂, smoothed by 0.1 eV, has 6 peaks, of which the lowest in energy and the most prominent are 7.8 at 1.3 eV, 5.1 at 2.1 eV, 4.0 at 6.5 eV and 5.3 at 7.7 eV.", "Light of 589 nm lies above the direct gap, so the index there is the real part of a complex one, which we haven't tested and which can change fast with the wavelength. The mean index doesn't rise from 656 nm to 486, where it is 3.05 and 2.38, so it has no Abbe number.", "The mean indices, the absorption, its onsets and the efficiency are from n and k averaged over the three principal polarisations, whose permittivities are the eigenvalues of the complex tensor. The electronic permittivity is the mean of those eigenvalues in the static limit, and so needn't be the mean index squared. At 589 nm the three polarisations have indices of 2.03, 2.80 and 3.07, and coefficients 4πk/λ of 12, 7.6 and 49 per μm. Where the polarisations differ much, a real film or powder can be far from their mean, depending on its grains' size and orientation.", "Sunlight (AM1.5G) offers 45.1 mA/cm² above the band gap of 1.06 eV, of which a film 500 nm thick on a mirror, with no reflection at its front, absorbs 33.7 by direct transitions. With only the radiative loss of a perfect absorber with that gap, a film's efficiency would be 23.7%. That is as uncertain as the absorption near the edge.", "The shift exceeds the gap that it corrects, so the strength of the absorption near the edge is uncertain. Where that absorption is strong, the index is uncertain too, even at long wavelengths. In a magnet one shift for all transitions is crude, and those within an ion's own shell, which colour many such crystals, are missing. Its magnetic order, with its orbitals, has less symmetry than the given structure, and so adds to any difference between polarisations. Domains, or warmth, would average that part out. If p, d or f levels of Au form a band edge, spin–orbit coupling mixes them, which can brighten a weak or forbidden transition, though not one that parity forbids.", "The order of its spins splits polarisations that the given structure makes alike, so the spread of the onsets is unsure, and the birefringence may owe something to that order.", "The remaining notes are on the crystal's structure and ground state.", "The crystal's relaxation moved far from the starting structure.", "In its magnetic order, a distortion strains the crystal by up to 1.0% and shifts atoms by up to 0.05 Å, which is averaged out in the structure that is given.", "In r²SCAN+rVV10, a gap as narrow as this crystal's is often half the real one, or less."]}, "run_times": {"this_property": ["HSE06 single point with band energies (20 atoms, 18 k-points, bands at 6 k-points, spin-polarised): 2.2 min on 16 vCPUs (Intel Xeon).", "r²SCAN+rVV10 single point with independent-particle optics (20 atoms, 256 k-points, 206 bands, k·p interpolation between the k-points, spin-polarised): 7.2 min on 16 vCPUs (Intel Xeon).", "r²SCAN+rVV10 single point with independent-particle optics (20 atoms, 256 k-points, 1 k-point for the optics, 25 empty bands, spin-polarised): 4.2 min on 16 vCPUs (Intel Xeon).", "Together these used 3.6 vCPU-hours."]}}